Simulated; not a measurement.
{"formula": "UO3", "space_group": "P2_12_12_1", "property": "electric field gradients and quadrupole couplings", "method": {"name": "r²SCAN", "program": "dft", "known_error": "In our tests on 74 crystals, 83 quadrupole couplings of various elements lay typically 10% from the measured ones, and within 25% four times in five, though small ones can be far off."}, "notes": ["The gradients are for atoms at rest. Vzz is the tensor's principal value of largest size. A coupling is the size of eQVzz/h, for the isotope's tabulated quadrupole moment Q (Stone, IAEA, INDC(NDS)-0833, 2021). A site's number counts its element's sites in the structure's order. The gradients are calculated with harder PAW data than usual, which can change the gradients at elements other than U by about a tenth.", "Spin–orbit coupling is left out, which can move the gradients at and beside U. In our tests it moved some heavy elements' by next to nothing, and Bi's in Bi₂Se₃ by over half.", "The remaining notes are on the crystal's structure and ground state.", "The measured crystal that matches it was made under high pressure, and may be only metastable at normal pressure.", "A real form can lie above another if it is made at high pressure or temperature. DFT can also misrank two forms, as r²SCAN puts rutile above anatase, and hcp Co above bcc.", "Where empty 5f levels set the gap, that in r²SCAN can be far narrower than a hybrid functional's, and we haven't tested it against measurement.", "With spin–orbit coupling a gap in r²SCAN is usually too narrow, so it needn't be nearer the real one than the gap without."], "caution": "Some of these results are doubtful; see the notes after them.", "values": {"sites": {"U": {"Vzz_1e21_V_per_m2": 52.0, "asymmetry": 0.21, "Vzz_axis": "towards a neighbouring O"}, "O1": {"Vzz_1e21_V_per_m2": -1.97, "asymmetry": 0.92, "isotope": "17O", "quadrupole_coupling_size_MHz": 1.22, "highest_NQR_line_MHz": 0.327}, "O2": {"Vzz_1e21_V_per_m2": 3.72, "asymmetry": 0.24, "isotope": "17O", "quadrupole_coupling_size_MHz": 2.3, "highest_NQR_line_MHz": 0.682}, "O3": {"Vzz_1e21_V_per_m2": -1.6, "asymmetry": 0.81, "isotope": "17O", "quadrupole_coupling_size_MHz": 0.988, "highest_NQR_line_MHz": 0.27}}}, "structure": {"cell": {"a": 5.242, "b": 5.485, "c": 7.507}, "sites": [["U", "4a", 0.2168, 0.1205, 0.1836], ["O", "4a", 0.0391, 0.8608, 0.0909], ["O", "4a", 0.0773, 0.6167, 0.7477], ["O", "4a", 0.0857, 0.8688, 0.426]], "relaxed_in": "r²SCAN", "starting_structure": "a measured one from the Crystallography Open Database"}, "ground_state": {"method": "r²SCAN", "program": "dft", "energy_above_hull_meV_per_atom": 22, "magnetic_order": "none"}, "notes_on_the_results": {"notes": ["Where the asymmetry is near 1, Vzz's sign and axis say little.", "The remaining notes are on the crystal's structure and ground state.", "The crystal lies 22 meV per atom above another structure of this formula, one from our own calculations in space group I4/mmm."]}, "run_times": {"this_property": ["r²SCAN single point with electric field gradients (16 atoms, 200 k-points, 800 eV cutoff): 2.6 min on 4 vCPUs (AMD EPYC)."]}}